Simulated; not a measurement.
{"material": "Mo(110) on ZnO(10−10) (wurtzite structure)", "family": "metal films on oxides and halides", "design": {"metal": "Mo(110)", "substrate": "ZnO(10-10)"}, "interface": "Mo(110) on ZnO(10−10) (wurtzite structure)", "metal_structure": "bcc", "model": "A clean film on a clean face, at 0 K. It is strained to a common cell with at least six of its atoms to a layer, and never to a smaller one or a multiple of that, even where the two lattices match, so it usually meets the face at many different sites. The work of adhesion is the work to part them, or twice the metal's surface energy if that is less. The contact angle follows from it by the Young–Dupré equation.", "method": "r²SCAN+rVV10 with PAW at 450 eV, in the DFT code. The learned potential PET-MAD searched for the face's reconstruction and the film's placing, and DFT relaxed the lowest that it found, with the ceramic's lower half held and the film's outer layers rigid. There is no dipole correction. Each material's crystal and surface energy, and an insulator's band edges, were calculated once beforehand, and aren't among this design's timed runs.", "check_against_measurements": {"summary": "The work of adhesion was compared with published wetting, mostly read at second hand (Harding 1970, Ogino 1973, Li 1992, Gladkikh 2015, and others). Nearly all is of liquid drops, whose works were divided by 0.78, the median ratio of the liquids' measured tensions to the calculated surface energies. On 46 pairs, changes were 0.73 J/m² off, against 0.84 for predicting none, but changes of substrate alone were no better than predicting none, and Fe, Co and Ni on silica came out about 1 J/m² too low. So the least change is supported only for a change of metal. A single contact angle, fitted to all pairs, does better, at 0.60. Pairs that reacted in the laboratory were left out, though some are allowed here, such as Ti on MgO. The angle was not scored, and the height and the barrier are unchecked. Three pairs that were found later, on Y₂O₃ and BaTiO₃, were missed by 0.4 to 0.6 J/m², and leave those figures nearly as they are. Only 16 of the listed crystals were compared, so the rest are unchecked, as are films of Sb, Bi and compounds.", "properties": {"work of adhesion": {"bar": "missed, with an error in a change of 0.73 J/m² where at most 0.45 was allowed, and 73% of signs right where 80% were needed", "least_change_taken_as_resolved": "0.8 J/m²"}}, "failed": {"a work of adhesion's change between two substrates": "an error in a change of 0.68 J/m², against a bar of 0.45 and 0.60 for predicting no change"}}, "warnings": ["A barrier below about 1 eV may be no barrier at all, since r²SCAN's Fermi level stops near its own conduction edge, which lies up to 0.8 eV below HSE06's."], "caution": "Some of these results are doubtful; see the notes after them.", "work_of_adhesion_J_per_m2": 2.3, "work_to_part_J_per_m2": 2.3, "work_to_part_before_sides_relax_J_per_m2": 3.2, "work_to_part_by_PET_MAD_J_per_m2": 1.86, "given_back_as_sides_relax_J_per_m2": {"film": 0.27, "ceramic": 0.63}, "contact_angle_degrees": 109, "metal_surface_energy_J_per_m2": 3.37, "ceramic_surface_energy_mean_of_both_faces_J_per_m2": 1.3, "first_layer_above_highest_ceramic_atom_angstrom": 2.03, "first_layer_to_nearest_ceramic_atom": {"Mo–Zn": {"least_angstrom": 2.61, "mean_angstrom": 2.79, "film_atoms": 12, "film_atoms_near_the_least": 9, "near_means_within_angstrom": 0.35}, "Mo–O": {"least_angstrom": 2.08, "mean_angstrom": 2.78, "film_atoms": 12, "film_atoms_near_the_least": 6, "near_means_within_angstrom": 0.35}}, "in_the_top_angstrom_of_a_cell_of_the_bare_face": "2 O and 2 Zn", "area_angstrom2": 83.8, "film_principal_strains": [0.0213, -0.0216], "angle_as_laid_between_film_shortest_in_plane_bond_and_face_shortest_repeat_degrees": 0.0, "k_mesh": [3, 3, 1], "electron_barrier_with_HSE06_edges_eV": -0.12, "ceramic_HSE06_gap_on_its_mesh_eV": 2.56, "barrier_range_over_the_middle_atoms_eV": 0.55, "barrier_definition": "The bulk's HSE06 conduction edge, lined up on the electrostatic potential at the slab's middle atoms, less the slab's r²SCAN+rVV10 Fermi level. The range is the span of those atoms' line-ups. That span is between single sites of a thin, relaxed slab, and isn't the mean's error. In 173 test designs the innermost atoms alone moved the mean by at most about 0.25 eV.", "bulk_HSE06_and_r2SCAN_edges_seconds_on_16_CPUs": 14, "structure_relaxed_by_PET_MAD": {"cell_angstrom": [[-6.45, 5.195, 0.0], [-3.225, -10.391, 0.0], [0.0, 0.0, 26.427]], "elements": ["Zn", "Zn", "Zn", "Zn", "Zn", "O", "O", "O", "O", "O", "Zn", "Zn", "Zn", "Zn", "Zn", "O", "O", "O", "O", "O", "Zn", "Zn", "Zn", "Zn", "Zn", "O", "O", "O", "O", "O", "Zn", "Zn", "Zn", "Zn", "Zn", "O", "O", "O", "O", "O", "Zn", "Zn", "Zn", "Zn", "Zn", "O", "O", "O", "O", "O", "Zn", "Zn", "Zn", "Zn", "Zn", "O", "O", "O", "O", "O", "Mo", "Mo", "Mo", "Mo", "Mo", "Mo", "Mo", "Mo", "Mo", "Mo", "Mo", "Mo", "Mo", "Mo", "Mo", "Mo", "Mo", "Mo", "Mo", "Mo", "Mo", "Mo", "Mo", "Mo", "Mo", "Mo", "Mo", "Mo", "Mo", "Mo", "Mo", "Mo", "Mo", "Mo", "Mo", "Mo", "Mo", "Mo", "Mo", "Mo", "Mo", "Mo", "Mo", "Mo", "Mo", "Mo", "Mo", "Mo"], "positions_angstrom": [[-3.228, -5.029, 5.77], [-3.228, 0.166, 5.77], [-6.453, 0.166, 5.77], [-3.228, -10.224, 5.77], [-6.453, -5.029, 5.77], [-3.225, -3.21, 5.5], [-3.225, 1.986, 5.5], [-6.45, 1.986, 5.5], [-3.225, -8.405, 5.5], [-6.45, -3.21, 5.5], [-4.837, -2.612, 6.318], [-4.837, 2.583, 6.318], [-1.612, -2.612, 6.318], [-4.837, -7.808, 6.318], [-8.062, -2.612, 6.318], [-4.84, -0.645, 6.381], [-8.066, -5.841, 6.381], [-1.615, -0.645, 6.381], [-4.84, -5.841, 6.381], [-8.066, -0.645, 6.381], [-4.838, -5.194, 8.28], [-4.838, 0.002, 8.28], [-1.613, -5.194, 8.28], [-1.613, 0.002, 8.28], [-8.063, -5.194, 8.28], [-4.838, -3.222, 8.28], [-4.838, 1.973, 8.28], [-1.613, -3.222, 8.28], [-4.838, -8.418, 8.28], [-8.063, -3.222, 8.28], [-3.228, -2.568, 9.137], [-6.448, -7.807, 9.176], [-6.455, 2.595, 9.162], [-3.221, -7.791, 9.144], [-6.45, -2.588, 9.147], [-3.22, -0.59, 9.282], [-6.458, -5.825, 9.237], [-6.455, 4.575, 9.255], [-3.226, -5.818, 9.205], [-6.45, -0.607, 9.232], [-3.224, -5.173, 11.048], [-3.253, 0.014, 11.154], [-6.476, 0.038, 11.084], [-0.007, -0.019, 11.105], [-6.445, -5.23, 11.103], [-3.279, -3.211, 11.002], [-3.19, 1.976, 11.075], [-6.531, 2.008, 11.06], [-3.121, -8.463, 11.003], [-6.406, -3.273, 10.997], [-4.858, -2.714, 12.085], [-4.874, 2.524, 12.023], [-1.741, -2.697, 12.095], [-4.702, -7.904, 12.0], [-7.954, -2.734, 12.047], [-4.905, -0.649, 12.069], [-8.073, -5.851, 12.157], [-1.608, -0.645, 12.254], [-4.795, -5.884, 11.983], [-8.094, -0.682, 11.98], [-9.239, 4.303, 14.184], [-10.057, 1.703, 14.345], [-7.327, 1.661, 14.425], [-11.189, 6.878, 14.502], [-11.072, -0.765, 14.046], [-8.164, -0.775, 14.027], [-11.945, 4.351, 14.107], [-11.828, -3.41, 14.452], [-9.175, -3.371, 14.356], [-12.858, 1.774, 14.33], [-9.91, -5.952, 14.101], [-13.705, -0.745, 14.161], [-10.283, 5.558, 16.492], [-11.049, 3.03, 16.417], [-8.346, 3.058, 16.425], [-5.658, 3.073, 16.464], [-11.892, 0.42, 16.439], [-9.214, 0.406, 16.442], [-6.532, 0.384, 16.498], [-12.643, -2.119, 16.475], [-9.958, -2.127, 16.429], [-7.284, -2.152, 16.423], [-10.811, -4.794, 16.449], [-8.13, -4.778, 16.423], [-9.323, 4.329, 18.704], [-10.129, 1.732, 18.704], [-7.442, 1.732, 18.704], [-11.204, 6.927, 18.704], [-10.936, -0.866, 18.704], [-8.248, -0.866, 18.704], [-12.011, 4.329, 18.704], [-11.742, -3.464, 18.704], [-9.054, -3.464, 18.704], [-12.817, 1.732, 18.704], [-9.86, -6.062, 18.704], [-13.623, -0.866, 18.704], [-10.264, 5.628, 20.927], [-11.07, 3.031, 20.927], [-8.382, 3.031, 20.927], [-5.695, 3.031, 20.927], [-11.876, 0.433, 20.927], [-9.188, 0.433, 20.927], [-6.501, 0.433, 20.927], [-12.682, -2.165, 20.927], [-9.995, -2.165, 20.927], [-7.307, -2.165, 20.927], [-10.801, -4.763, 20.927], [-8.113, -4.763, 20.927]]}, "structure_relaxed_by_DFT": {"cell_angstrom": [[-6.45, 5.195, 0.0], [-3.225, -10.391, 0.0], [0.0, 0.0, 26.427]], "elements": ["Zn", "Zn", "Zn", "Zn", "Zn", "O", "O", "O", "O", "O", "Zn", "Zn", "Zn", "Zn", "Zn", "O", "O", "O", "O", "O", "Zn", "Zn", "Zn", "Zn", "Zn", "O", "O", "O", "O", "O", "Zn", "Zn", "Zn", "Zn", "Zn", "O", "O", "O", "O", "O", "Zn", "Zn", "Zn", "Zn", "Zn", "O", "O", "O", "O", "O", "Zn", "Zn", "Zn", "Zn", "Zn", "O", "O", "O", "O", "O", "Mo", "Mo", "Mo", "Mo", "Mo", "Mo", "Mo", "Mo", "Mo", "Mo", "Mo", "Mo", "Mo", "Mo", "Mo", "Mo", "Mo", "Mo", "Mo", "Mo", "Mo", "Mo", "Mo", "Mo", "Mo", "Mo", "Mo", "Mo", "Mo", "Mo", "Mo", "Mo", "Mo", "Mo", "Mo", "Mo", "Mo", "Mo", "Mo", "Mo", "Mo", "Mo", "Mo", "Mo", "Mo", "Mo", "Mo", "Mo"], "positions_angstrom": [[-3.228, -5.029, 5.77], [-3.228, 0.166, 5.77], [-6.453, 0.166, 5.77], [-3.228, -10.224, 5.77], [-6.453, -5.029, 5.77], [-3.225, -3.21, 5.5], [-3.225, 1.986, 5.5], [-6.45, 1.986, 5.5], [-3.225, -8.405, 5.5], [-6.45, -3.21, 5.5], [-4.837, -2.612, 6.318], [-4.837, 2.583, 6.318], [-1.612, -2.612, 6.318], [-4.837, -7.808, 6.318], [-8.062, -2.612, 6.318], [-4.84, -0.645, 6.381], [-8.066, -5.841, 6.381], [-1.615, -0.645, 6.381], [-4.84, -5.841, 6.381], [-8.066, -0.645, 6.381], [-4.838, -5.194, 8.28], [-4.838, 0.002, 8.28], [-1.613, -5.194, 8.28], [-1.613, 0.002, 8.28], [-8.063, -5.194, 8.28], [-4.838, -3.222, 8.28], [-4.838, 1.973, 8.28], [-1.613, -3.222, 8.28], [-4.838, -8.418, 8.28], [-8.063, -3.222, 8.28], [-3.229, -2.57, 9.146], [-6.447, -7.815, 9.186], [-6.456, 2.596, 9.168], [-3.22, -7.801, 9.161], [-6.45, -2.589, 9.156], [-3.222, -0.593, 9.265], [-6.454, -5.834, 9.211], [-6.454, 4.576, 9.244], [-3.226, -5.826, 9.187], [-6.451, -0.61, 9.213], [-3.211, -5.18, 11.046], [-3.263, 0.016, 11.166], [-6.494, 0.046, 11.082], [-0.009, -0.029, 11.126], [-6.423, -5.235, 11.09], [-3.306, -3.226, 10.985], [-3.202, 1.971, 11.056], [-6.55, 2.008, 11.04], [-3.13, -8.477, 10.992], [-6.422, -3.284, 10.977], [-4.879, -2.717, 12.061], [-4.891, 2.529, 11.991], [-1.765, -2.697, 12.068], [-4.713, -7.908, 11.99], [-7.965, -2.744, 12.039], [-4.932, -0.658, 12.058], [-8.038, -5.855, 12.132], [-1.629, -0.659, 12.221], [-4.781, -5.886, 11.992], [-8.092, -0.694, 11.986], [-9.229, 4.323, 14.215], [-10.024, 1.729, 14.313], [-7.315, 1.704, 14.389], [-11.152, 6.892, 14.456], [-11.023, -0.807, 14.065], [-8.195, -0.81, 14.055], [-11.919, 4.343, 14.105], [-11.775, -3.442, 14.426], [-9.127, -3.404, 14.342], [-12.811, 1.782, 14.308], [-9.881, -5.988, 14.134], [-13.711, -0.799, 14.158], [-10.264, 5.578, 16.498], [-11.034, 3.032, 16.423], [-8.332, 3.049, 16.427], [-5.645, 3.059, 16.463], [-11.869, 0.423, 16.421], [-9.183, 0.409, 16.428], [-6.496, 0.389, 16.48], [-12.634, -2.127, 16.468], [-9.951, -2.131, 16.435], [-7.267, -2.152, 16.418], [-10.794, -4.785, 16.466], [-8.109, -4.775, 16.427], [-9.302, 4.33, 18.684], [-10.109, 1.732, 18.684], [-7.421, 1.732, 18.684], [-11.184, 6.928, 18.684], [-10.915, -0.866, 18.684], [-8.228, -0.866, 18.684], [-11.99, 4.33, 18.684], [-11.721, -3.463, 18.684], [-9.034, -3.463, 18.684], [-12.796, 1.732, 18.684], [-9.84, -6.061, 18.684], [-13.603, -0.866, 18.684], [-10.243, 5.629, 20.906], [-11.049, 3.031, 20.906], [-8.362, 3.031, 20.906], [-5.674, 3.031, 20.906], [-11.856, 0.433, 20.906], [-9.168, 0.433, 20.906], [-6.48, 0.433, 20.906], [-12.662, -2.164, 20.906], [-9.974, -2.164, 20.906], [-7.287, -2.164, 20.906], [-10.781, -4.762, 20.906], [-8.093, -4.762, 20.906]]}, "notes_on_the_results": {"known_limit": "The size of a negative barrier is unsure. Such a value says only that this method finds no barrier, with r²SCAN+rVV10's Fermi level above even HSE06's bulk conduction edge. Electrons can then enter the ceramic and bend its bands over 1 to 3 nm, so the value depends on the depth at which it's read, which here is the middle of a thin slab. On TiO₂ and titanates, and less so on NaTaO₃ and WO₃, a negative value may come more from the line-up than from bending, as it depends on which atoms place the edge. Which atoms place the edge correctly wasn't established.", "warnings": ["The ceramic's top, from which the height is taken, is at its highest O, and 0.26 Å above the bare face's. Of the atoms in its outer 1 Å, 3 of 10 O have risen by 0.10 to 0.27 Å and 5 of 10 Zn have risen by 0.33 to 0.41 Å. The rest have kept their heights within 0.1 Å."]}, "run_times": ["search of a film's placings with PET-MAD (108 atoms): 89 s on 16 vCPUs (AMD EPYC).", "r²SCAN+rVV10 relaxation of a slab, 5 runs (48 to 108 atoms): 20 to 659 s each on 16 vCPUs (AMD EPYC, Intel Xeon).", "r²SCAN+rVV10 levels of a slab (108 atoms): 50 s on 16 vCPUs (AMD EPYC)."]}